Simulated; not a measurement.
{"formula": "Co3NiN", "space_group": "Pm-3m", "property": "plasma frequency and Fermi velocity", "method": {"name": "r²SCAN", "program": "The DFT code and BoltzTraP2 26.3.1", "known_error": "In our tests on 28 metals, its plasma frequencies missed the measured ones by 13% in the median and were mostly too high, most of all in the magnets Fe and FeSn, at 1.7 and 2.6 times the measured."}, "notes": ["BoltzTraP2 interpolated the bands from 146 irreducible k-points. The sums over the Fermi surface are at 300 K, without spin–orbit coupling. The plasma frequency is Drude's, unscreened. All electrons are taken to have one mean free path λ, which isn't calculated. Correlations that make electrons heavier are left out.", "These are the figures of the magnetic order that is given, and can change much with that order.", "The remaining notes are on the crystal's structure and ground state.", "r²SCAN can give a metal moments that are too large, or that the real one lacks, and can choose the wrong order."], "structure": {"cell": {"a": 3.702}, "sites": [["Co", "3c", 0, 0.5, 0.5], ["Ni", "1a", 0, 0, 0], ["N", "1b", 0.5, 0.5, 0.5]], "relaxed_in": "r²SCAN", "starting_structure": "a calculated one from the Alexandria database"}, "values": {"plasma_frequency_eV": 3.48, "rms_fermi_velocity_1e5_m_per_s": 2.17, "resistivity_times_mean_free_path_1e-16_ohm_m2": 10.2, "spin_polarisation_of_current_percent": -12}, "ground_state": {"method": "r²SCAN", "program": "dft", "energy_above_hull_meV_per_atom": 97, "magnetic_order": "ferromagnetic"}, "notes_on_the_results": {"notes": ["The mean plasma frequency is 2.32 eV for the majority spin and 2.60 eV for the minority spin, which add in squares. In these sums the two spins have 0.09 and 0.91 states per eV and atom, with root-mean-square velocities of 4.73 and 1.70 × 10⁵ m/s. With one relaxation time, the current's spin polarisation is 12%, in favour of the minority spin."]}, "run_times": {"this_property": ["r²SCAN single point with band energies, 3 runs (5 atoms, 13×13×13 k-mesh, spin-polarised): from 13 s (bands at 70 k-points) to 25 s (bands at 320 k-points) on 4 vCPUs (Intel Xeon), summing to 53 s.", "BoltzTraP2, band interpolation and Boltzmann transport, 2 runs (5 atoms, 9 bands): 8 s (146 irreducible k-points) and 9 s (70 irreducible k-points) on 4 vCPUs (AMD EPYC).", "Together these used 4.7 vCPU-minutes."]}}